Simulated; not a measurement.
{"formula": "La3MgCu3", "space_group": "Cmcm", "property": "electric field gradients and quadrupole couplings", "method": {"name": "r²SCAN", "program": "dft", "known_error": "In our tests on 74 crystals, 83 quadrupole couplings of various elements lay typically 10% from the measured ones, and within 25% four times in five, though small ones can be far off."}, "notes": ["The gradients are for atoms at rest. Vzz is the tensor's principal value of largest size. A coupling is the size of eQVzz/h, for the isotope's tabulated quadrupole moment Q (Stone, IAEA, INDC(NDS)-0833, 2021). A site's number counts its element's sites in the structure's order."], "caution": "Some of these results are doubtful; see the notes after them.", "structure": {"cell": {"a": 4.664, "b": 10.118, "c": 14.338}, "sites": [["La", "4c", 0, 0.0266, 0.25], ["La", "8f", 0, 0.3089, 0.1046], ["Mg", "4a", 0, 0, 0], ["Cu", "4c", 0, 0.7289, 0.25], ["Cu", "8f", 0, 0.3961, 0.5996]], "relaxed_in": "r²SCAN", "starting_structure": "a calculated one from the Alexandria database"}, "values": {"sites": {"La1": {"Vzz_1e21_V_per_m2": 10.7, "asymmetry": 0.57, "isotope": "139La", "quadrupole_coupling_size_MHz": 53.2, "highest_NQR_line_MHz": 11.0}, "La2": {"Vzz_1e21_V_per_m2": -7.74, "asymmetry": 0.26, "isotope": "139La", "quadrupole_coupling_size_MHz": 38.6, "highest_NQR_line_MHz": 8.21}, "Mg": {"Vzz_1e21_V_per_m2": 1.74, "asymmetry": 0.35, "isotope": "25Mg", "quadrupole_coupling_size_MHz": 8.38, "highest_NQR_line_MHz": 2.45}, "Cu1": {"Vzz_1e21_V_per_m2": -3.31, "asymmetry": 0.64, "Vzz_axis": "along c", "isotope": "63Cu", "quadrupole_coupling_size_MHz": 17.6, "highest_NQR_line_MHz": 9.37}, "Cu2": {"Vzz_1e21_V_per_m2": 5.61, "asymmetry": 0.12, "Vzz_axis": "at 88° to its shortest bond (to Cu)", "isotope": "63Cu", "quadrupole_coupling_size_MHz": 29.8, "highest_NQR_line_MHz": 15.0}}}, "ground_state": {"method": "r²SCAN", "program": "dft", "energy_above_hull_meV_per_atom": 36, "magnetic_order": "none"}, "notes_on_the_results": {"notes": ["By Löwdin's projections, Cu1's d orbitals hold 9.70 electrons, and dxy + dx²−y² − (dxz + dyz)/2 − dz² is −0.02, with z along the axis of Vzz; Cu2's d orbitals hold 9.72 electrons, and dxy + dx²−y² − (dxz + dyz)/2 − dz² is +0.01, with z along the axis of Vzz. These counts move charge from anions to cations, so they compare only between sites with like neighbours, and to about 0.03 electron. A positive imbalance makes Vzz more positive, but uneven p orbitals, which aren't counted, often outweigh it.", "At La1, La2 and Mg, a coarser mesh of k-points may change the gradient by up to a quarter, or by 0.04 × 10²¹ V/m² where it is small."]}, "run_times": {"this_property": ["r²SCAN single point with electric field gradients, 2 runs (14 atoms): 17 s (288 k-points) and 37 s (720 k-points) on 16 vCPUs (AMD EPYC).", "r²SCAN single point (14 atoms, 288 k-points): 26 s on 16 vCPUs (AMD EPYC).", "Together these used 21 vCPU-minutes."]}}